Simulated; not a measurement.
{"property": "hyperfine couplings of a paramagnetic defect, as ESR and ENDOR would see them", "host": "polar orthorhombic HfO₂", "formula": "HfO2", "defect": "La on a site of Hf next to a vacancy of O", "symbol": "La_Hf–v_O", "charge": 0, "spin_S": "1/2", "lies_on": "site 1 of O's 2 kinds (3 Hf at a mean 2.10 Å in the crystal)", "method": "Every coupling is calculated by DFT, and not measured, in the plane-wave PAW program VASP 6.6.1 (a patched build), with the tensors as in Szász, Hornos, Marsman and Gali (Phys. Rev. B 88, 075202). Each is under its method's name: the screened hybrid HSE06; DD-PBE0, an unscreened hybrid with a share of 1/ε∞ = 0.212 of exact exchange (with ε∞ from r²SCAN in our DFT code); the meta-GGA r²SCAN; or the GGA PBEsol. With less exact exchange a trapped carrier tends to spread further. The cell has 144 sites, on r²SCAN's lattice from our DFT code, with the Γ point alone, a cutoff of 400 eV and the PAW files Hf_sv, La_GW and O. The starting structure and the spin came from an earlier search over sites, shapes and spins, in r²SCAN and HSE06 in our DFT code. HSE06 relaxed it at that spin, aiming at forces under 0.05 eV/Å. Each method was then made self-consistent at that one structure and spin, from HSE06's orbitals. The contact term includes VASP's perturbative term for the core's polarisation at O, which VASP finds with a GGA's potential in every method. It leaves out the frozen core's polarisation at Hf and La. No quadrupole coupling is given for La and Hf, as the field gradient there depends too much on the PAW file or on spin–orbit coupling. The calculation is scalar-relativistic, with no spin–orbit coupling, and so has no g shift and no orbital term. It has no vibrations either. Nuclear spins, moments and abundances are from EasySpin's table, after Stone (IAEA INDC(NDS)-0658 and 0650).", "lab_check": "Couplings of a host's own d metal, or of a guest like it, with spin in its d shell are hardly checked, and may be as poor as those of other transition metals. For transition-metal guests' own nuclei, the method missed its check against 28 measured couplings: HSE06's median error in a coupling's size was 39%, with 8 within 30%. DD-PBE0's was 39%, r²SCAN's 51% and PBEsol's 48%. Even the 16 d³ and d⁵ ions of V to Fe, which have little orbital moment, were all too small in size in HSE06, by 30 to 57%. The 5 d⁷ and d⁸ ions of Co, Ni and Cu, whose orbital term is left out, were all too large, by 15 to 216%. For nuclei other than transition-metal guests' own, the method passed its check against 73 measured couplings of 45 centres: HSE06's median error in a coupling's size was 7%, with 65 within 30%. DD-PBE0's was 7%, r²SCAN's 10% and PBEsol's 19%. HSE06's median error in 16 measured quadrupole couplings' sizes was 8%, and 58 of 71 centres had the point group of their source's model. Signs weren't checked, and many of the measured values were read from abstracts or from others' tables. Another 8 measured centres have no finished calculation.", "known_error": "In tests in HSE06 on a few centres, the largest coupling of the atom with the most spin changed by up to 7% in a cell twice as large (5 centres, in SiC, AlN, Si₃N₄ and HfO₂), by up to 3% with a higher cutoff and finer grids (9 centres), and by under 1% when relaxed further (10). In the first two of those tests, weaker couplings changed by up to 11% and 6%. All of those were at the Γ point. For five more centres in smaller cells of InGaZnO₄, In₂O₃ and ZnO, three of them at a mean-value point, the higher cutoff and finer grids changed none by over 4%. In narrower gaps the spin reaches further, and the errors are larger: for Se⁺ in Si, in PBEsol, 512 sites on a mesh changed the nearest Si's coupling by about 20%, and a weaker one by over a factor of two. Each PAW file was tested on a few small radicals or free ions, against all-electron X2C in PySCF in the same functional, with the coupling's operator by our own code. Each isotope below has VASP's error in a for the worst test with s-like spin, and for the worst with pure p or d spin, whose a comes from polarisation alone, where there was such a test. Those errors are percentages of the all-electron HSE06 value, and a positive one lies on the side away from zero. With p or d spin, much of r²SCAN's and PBEsol's difference from HSE06 in a is this error in the core's treatment, so b and the atoms' spins compare the functionals more fairly. The field gradients weren't tested in that way. Quadrupole couplings of B, Zn, Ga, Ge and In may be somewhat off. Searching 61 defects again, with three times the random moves, found a lower state at 7 of their 183 stable charges (4%).", "definitions": "Couplings are for H = S·A·I, with the state's whole spin S, and include the sign of the isotope's magnetic moment. The isotropic part a is the contact term. The axial part b is half of the dipolar principal value of largest size, so an axial tensor has a + 2b along its axis and a − b across it. At g = 2, 28.0 MHz splits a line by 1 mT. Vzz is the electric field gradient's principal value of largest size, and η is |Vxx − Vyy|/|Vzz|. In the methods other than HSE06, b and Vzz are from the principal values whose axes lie nearest to HSE06's. An atom's spin is the net spin, in electrons, of all the space that is nearer to it than to any other atom, so a vacancy's is shared among its neighbours. The parts by angular momentum are those within its PAW sphere, which misses much of a diffuse orbital and can take in some of a neighbour's. Places are in Å from the defect's middle. They and the axes are in the Cartesian frame of the primitive cell below. A small v is a vacancy.", "notes": ["Spin lies in the d shell of Hf. Except in high-spin d⁵ and octahedral d³, the missing orbital term can change its couplings by up to a factor of three, or even their sign.", "In the search for starts this host's cell held electrons even around isovalent Zr, so a weakly held electron may be partly the host's own."], "structure_in_HSE06": {"in_words": "One La lies on a 7-fold site of Hf, with 7 O at 2.30 to 2.82 Å. A 3-fold site of O is empty, 1.80 Å from the La.", "atoms_as_element_x_y_z_spin": ["La -0.35 -0.75 0.35 0.21", "Hf 2.21 1.82 0.37 0.17", "Hf -0.19 1.82 -2.28 0.26", "O 1.00 -2.04 1.69 0.00", "O -2.35 0.16 -0.46 0.01", "O -1.12 0.11 2.42 0.00", "O 1.18 -2.05 -0.99 0.00", "O 1.08 3.00 -0.93 0.09", "O -1.64 -2.38 -0.97 0.00", "O -1.77 -2.32 1.67 0.01", "O 1.45 0.66 1.99 0.03", "O 2.87 0.06 -0.37 0.03", "O -1.52 2.74 -0.93 0.04", "O 1.56 0.76 -2.88 0.04", "O -1.02 0.04 -2.84 0.02"]}, "spin_on_all_atoms_by_element": {"HSE06": {"Hf": 0.47, "La": 0.21, "O": 0.33}, "DD-PBE0": {"Hf": 0.47, "La": 0.2, "O": 0.33}, "r²SCAN": {"Hf": 0.47, "La": 0.21, "O": 0.32}, "PBEsol": {"Hf": 0.47, "La": 0.2, "O": 0.33}}, "isotopes": {"¹³⁹La": {"I": "7/2", "γ/2π_MHz/T": 6.061, "Q_barn": 0.2, "natural_abundance_percent": 99.91, "tests_on_radicals": {"with pure d spin": "none", "with s-like spin": {"all_electron_a_in_HSE06_MHz": 2920, "VASP's_error_percent": {"HSE06": -8, "r²SCAN": -11, "PBEsol": -17}}, "VASP's_error_in_b_in_HSE06_percent": -2}}, "¹⁷⁷Hf": {"I": "7/2", "γ/2π_MHz/T": 1.728, "Q_barn": 3.37, "natural_abundance_percent": 18.6, "tests_on_radicals": {"with pure d spin": "none", "with s-like spin": {"all_electron_a_in_HSE06_MHz": 511, "VASP's_error_percent": {"HSE06": 10, "r²SCAN": 10, "PBEsol": 12}}, "VASP's_error_in_b_in_HSE06_percent": -7}}, "¹⁷O": {"I": "5/2", "γ/2π_MHz/T": -5.774, "Q_barn": -0.0256, "natural_abundance_percent": 0.038, "tests_on_radicals": {"with s-like spin": {"all_electron_a_in_HSE06_MHz": -275, "VASP's_error_percent": {"HSE06": 3, "r²SCAN": 15, "PBEsol": 6}}, "with pure p spin": {"all_electron_a_in_HSE06_MHz": -58.8, "VASP's_error_percent": {"HSE06": 5, "r²SCAN": 69, "PBEsol": 19}}, "VASP's_error_in_b_in_HSE06_percent": 2}}}, "about_the_shells": "No symmetry was imposed on the runs. The approximate point group has those of the crystal's operations that keep the nearby atoms within 0.07 Å (0.2 Å in a flexible network, if its bonds match), and the main spins and their couplings within 15%, in HSE06 or on a mesh if one was run. Spins and tensors are averaged over it, since the supercell and its k-point often have less symmetry than the defect. Where they split like nuclei by more than that, the group found is too low. A shell is the nuclei of one element that lie about as far from the defect's middle and whose principal values match within about 5% of the largest, by symmetry or by chance. Its values are their mean, and its place, neighbours and axis are those of one of them. Only the defect's own atoms, those with the most spin and the most strongly coupled are given, and none that lies nearly as close to the defect's image in the next cell. The values are for one frozen structure, whose spin can be gathered on fewer atoms than ESR finds. A real centre that hops or tunnels between like distortions shows their average, and one on another of the host's sites may differ.", "approximate_point_group": "C1", "shells": [{"nucleus": "¹³⁹La", "count": 1, "role": "the defect's own", "place_Å": "-0.35 -0.75 0.35", "from_the_nearest_atom_with_the_most_spin_Å": 3.68, "neighbours": "7 O at 2.30 to 2.82 Å", "spin_on_each_atom": {"HSE06": 0.205, "DD-PBE0": 0.205, "r²SCAN": 0.207, "PBEsol": 0.199}, "spin_in_its_sphere_in_HSE06": {"s": 0.008, "p": 0.019, "d": 0.044, "f": 0.009}, "isotropic_a_MHz": {"HSE06": 404, "DD-PBE0": 400, "r²SCAN": 417, "PBEsol": 382}, "axial_b_MHz": {"HSE06": 45.4, "DD-PBE0": 45.7, "r²SCAN": 45.1, "PBEsol": 44.2}, "principal_values_in_HSE06_MHz": [494, 360, 357], "axis_of_b_in_HSE06": "0.33 0.83 -0.46"}, {"nucleus": "¹⁷⁷Hf", "count": 1, "role": "the one with the most spin in HSE06", "place_Å": "-0.19 1.82 -2.28", "neighbours": "6 O at 2.04 to 2.20 Å", "spin_on_each_atom": {"HSE06": 0.265, "DD-PBE0": 0.263, "r²SCAN": 0.266, "PBEsol": 0.251}, "spin_in_its_sphere_in_HSE06": {"s": 0.005, "p": 0.007, "d": 0.118}, "isotropic_a_MHz": {"HSE06": 164, "DD-PBE0": 164, "r²SCAN": 168, "PBEsol": 166}, "axial_b_MHz": {"HSE06": 12.0, "DD-PBE0": 12.2, "r²SCAN": 11.3, "PBEsol": 11.9}, "principal_values_in_HSE06_MHz": [188, 153, 151], "axis_of_b_in_HSE06": "0.12 -0.66 0.74"}, {"nucleus": "¹⁷⁷Hf", "count": 1, "place_Å": "2.21 1.82 0.37", "from_the_nearest_atom_with_the_most_spin_Å": 3.57, "neighbours": "6 O at 2.03 to 2.21 Å", "spin_on_each_atom": {"HSE06": 0.168, "DD-PBE0": 0.168, "r²SCAN": 0.167, "PBEsol": 0.165}, "spin_in_its_sphere_in_HSE06": {"s": 0.002, "p": 0.006, "d": 0.066}, "isotropic_a_MHz": {"HSE06": 72.0, "DD-PBE0": 72.4, "r²SCAN": 71.3, "PBEsol": 76.5}, "axial_b_MHz": {"HSE06": 9.54, "DD-PBE0": 9.67, "r²SCAN": 9.21, "PBEsol": 9.76}, "principal_values_in_HSE06_MHz": [91.1, 63.8, 61.1], "axis_of_b_in_HSE06": "0.78 0.52 0.36"}, {"nucleus": "¹⁷O", "count": 1, "place_Å": "1.08 3.00 -0.93", "from_the_nearest_atom_with_the_most_spin_Å": 2.2, "neighbours": "4 Hf at 2.09 to 2.32 Å", "spin_on_each_atom": {"HSE06": 0.086, "DD-PBE0": 0.085, "r²SCAN": 0.084, "PBEsol": 0.081}, "spin_in_its_sphere_in_HSE06": {"s": 0.002, "p": 0.022}, "isotropic_a_MHz": {"HSE06": -18.6, "DD-PBE0": -18.4, "r²SCAN": -22.0, "PBEsol": -15.4}, "core's_part_of_a_in_HSE06_MHz": 3.67, "axial_b_MHz": {"HSE06": -5.47, "DD-PBE0": -5.49, "r²SCAN": -5.84, "PBEsol": -5.05}, "principal_values_in_HSE06_MHz": [-29.6, -13.2, -13.1], "axis_of_b_in_HSE06": "0.48 0.81 -0.33", "quadrupole_coupling_eQVzz/h_MHz": {"HSE06": -0.89, "DD-PBE0": -0.89, "r²SCAN": -0.96, "PBEsol": -0.89}, "η_in_HSE06": 0.89}, {"nucleus": "¹⁷⁷Hf", "count": 1, "place_Å": "2.46 4.10 -2.17", "from_the_nearest_atom_with_the_most_spin_Å": 3.5, "neighbours": "7 O at 2.02 to 2.26 Å", "spin_on_each_atom": {"HSE06": 0.007, "DD-PBE0": 0.007, "r²SCAN": 0.008, "PBEsol": 0.009}, "spin_in_its_sphere_in_HSE06": {"s": 0.001, "d": 0.005}, "isotropic_a_MHz": {"HSE06": 22.0, "DD-PBE0": 22.5, "r²SCAN": 22.3, "PBEsol": 26.0}, "axial_b_MHz": {"HSE06": 0.74, "DD-PBE0": 0.75, "r²SCAN": 0.75, "PBEsol": 0.78}, "principal_values_in_HSE06_MHz": [23.5, 21.7, 20.9], "axis_of_b_in_HSE06": "0.84 0.44 -0.32"}, {"nucleus": "¹⁷O", "count": 1, "place_Å": "-1.75 2.73 -3.47", "from_the_nearest_atom_with_the_most_spin_Å": 2.17, "neighbours": "4 Hf at 2.12 to 2.24 Å", "spin_on_each_atom": {"HSE06": 0.009, "DD-PBE0": 0.009, "r²SCAN": 0.01, "PBEsol": 0.01}, "spin_in_its_sphere_in_HSE06": {"s": 0.001, "p": 0.005}, "isotropic_a_MHz": {"HSE06": -10.1, "DD-PBE0": -10.1, "r²SCAN": -10.9, "PBEsol": -10.7}, "core's_part_of_a_in_HSE06_MHz": 0.64, "axial_b_MHz": {"HSE06": -1.16, "DD-PBE0": -1.18, "r²SCAN": -1.27, "PBEsol": -1.2}, "principal_values_in_HSE06_MHz": [-12.4, -8.99, -8.86], "axis_of_b_in_HSE06": "0.94 -0.29 0.19", "quadrupole_coupling_eQVzz/h_MHz": {"HSE06": -1.46, "DD-PBE0": -1.46, "r²SCAN": -1.49, "PBEsol": -1.43}, "η_in_HSE06": 0.25}, {"nucleus": "¹⁷O", "count": 1, "place_Å": "3.51 2.74 1.64", "from_the_nearest_atom_with_the_most_spin_Å": 5.47, "neighbours": "4 Hf at 2.04 to 2.25 Å", "spin_on_each_atom": {"HSE06": 0.009, "DD-PBE0": 0.009, "r²SCAN": 0.01, "PBEsol": 0.011}, "spin_in_its_sphere_in_HSE06": {"s": 0.001, "p": 0.006}, "isotropic_a_MHz": {"HSE06": -8.62, "DD-PBE0": -8.61, "r²SCAN": -9.12, "PBEsol": -8.57}, "core's_part_of_a_in_HSE06_MHz": 0.97, "axial_b_MHz": {"HSE06": -1.46, "DD-PBE0": -1.49, "r²SCAN": -1.6, "PBEsol": -1.52}, "principal_values_in_HSE06_MHz": [-11.5, -7.19, -7.12], "axis_of_b_in_HSE06": "0.43 0.45 0.78", "quadrupole_coupling_eQVzz/h_MHz": {"HSE06": -1.05, "DD-PBE0": -1.05, "r²SCAN": -1.06, "PBEsol": -1.01}, "η_in_HSE06": 0.3}, {"nucleus": "¹⁷O", "count": 1, "place_Å": "2.87 0.06 -0.37", "from_the_nearest_atom_with_the_most_spin_Å": 4.01, "neighbours": "3 Hf at 2.03 to 2.24 Å", "spin_on_each_atom": {"HSE06": 0.035, "DD-PBE0": 0.035, "r²SCAN": 0.034, "PBEsol": 0.033}, "spin_in_its_sphere_in_HSE06": {"s": 0.001, "p": 0.007}, "isotropic_a_MHz": {"HSE06": -7.5, "DD-PBE0": -7.4, "r²SCAN": -8.62, "PBEsol": -6.07}, "core's_part_of_a_in_HSE06_MHz": 1.23, "axial_b_MHz": {"HSE06": -1.96, "DD-PBE0": -1.96, "r²SCAN": -2.23, "PBEsol": -1.65}, "principal_values_in_HSE06_MHz": [-11.4, -5.65, -5.45], "axis_of_b_in_HSE06": "0.95 0.08 0.29", "quadrupole_coupling_eQVzz/h_MHz": {"HSE06": 1.81, "DD-PBE0": 1.77, "r²SCAN": 1.69, "PBEsol": 1.62}, "η_in_HSE06": 0.47}], "agreement_between_methods": {"about": "Each is against HSE06. The overlap is 1 − Σ|s − s′|/Σ(|s| + |s′|) over all atoms, and is 1 where their spins are the same. The counts and the mean are over the shells above that have a principal value of 5 MHz or more in HSE06, and the mean is of the changes' sizes, in the principal value whose axis lies nearest to that of HSE06's largest. DD-PBE0 has nearly HSE06's share of exact exchange in this host, so their agreement is little test.", "DD-PBE0": {"overlap_of_the_atoms'_spins": 1.0, "shells_with_the_same_sign_of_a": "8 of 8", "same_strongest_shell": true, "mean_change_in_the_largest_principal_value_percent": 1}, "r²SCAN": {"overlap_of_the_atoms'_spins": 0.99, "shells_with_the_same_sign_of_a": "8 of 8", "same_strongest_shell": true, "mean_change_in_the_largest_principal_value_percent": 6}, "PBEsol": {"overlap_of_the_atoms'_spins": 0.97, "shells_with_the_same_sign_of_a": "8 of 8", "same_strongest_shell": true, "mean_change_in_the_largest_principal_value_percent": 8}}, "host_crystal": {"space_group": "Pca2_1", "primitive_cell_Å": ["0.0000 5.0301 0.0000", "0.0000 0.0000 5.0588", "5.2461 0.0000 0.0000"], "supercell_matrix": [[-2, 1, -1], [1, -2, -1], [-1, -2, 1]], "nearest_image_Å": 12.4}, "run_times": ["a rough start in PBEsol or PBEsol+U, an HSE06 relaxation, and the couplings in HSE06 and then in the three other methods, in VASP (143 atoms): 7,070 s on 16 vCPUs (Intel Xeon)."]}